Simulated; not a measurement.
{"formula": "CsKGa2Cl8", "space_group": "R-3", "property": "refractive index and optical absorption", "method": {"name": "r²SCAN+rVV10 by independent particles, moved to HSE06's gap, without excitons, local fields, phonons or spin–orbit coupling", "program": "dft", "known_error": "In our tests on 54 crystals with direct gaps over 1.2 eV, it missed the refractive index measured below the gap by 3% on average, while Abbe numbers were about a quarter too high, and absorption near the edge was often only half the measured."}, "notes": ["The onsets rest on HSE06's gap, which is too narrow in such halides, and leave out excitons, which lower a real edge and so take back part of that error. In our tests on five, that gap lay from 1.5 eV under the measured edge of absorption to 0.3 above it.", "The remaining notes are on the crystal's structure and ground state.", "The gap of a halide in r²SCAN+rVV10 is typically 25 to 35% too narrow, by our tests."], "values": {"refractive_index_at_long_wavelengths": 1.64, "electronic_permittivity": 2.7, "refractive_index_at_589_nm": 1.66, "refractive_index_at_589_nm_by_polarisation": {"across c": 1.67, "along c": 1.66}, "birefringence_at_long_wavelengths": 0.002, "birefringence_at_589_nm": 0.002, "abbe_number": 47, "onset_of_direct_absorption_at_1_per_μm_eV": 6.27, "onset_above_band_gap_eV": 0.04, "onset_of_direct_absorption_at_10_per_μm_eV": 6.67, "direct_absorption_at_589_nm_per_μm": 0, "efficiency_of_an_ideal_solar_cell_0.5_μm_thick_by_direct_absorption_percent": 0.0}, "structure": {"cell": {"a": 6.654, "c": 28.151}, "sites": [["Cs", "3a", 0, 0, 0], ["K", "3b", 0, 0, 0.5], ["Ga", "6c", 0, 0, 0.2556], ["Cl", "6c", 0, 0, 0.3331], ["Cl", "18f", 0.0007, 0.387, 0.4369]], "relaxed_in": "r²SCAN+rVV10", "starting_structure": "a calculated one from the Alexandria database"}, "ground_state": {"method": "r²SCAN+rVV10", "program": "dft", "energy_above_hull_meV_per_atom": 5, "magnetic_order": "none"}, "notes_on_the_results": {"notes": ["Every transition is moved up by 0.90 eV, which makes the least direct gap 6.23 eV, as in HSE06. That is also its band gap.", "The transition across r²SCAN+rVV10's least direct gap, at Γ, is allowed: its Kane energy 2|p|²/m is 1.83 eV, as a mean over polarisations (2.7 across c and 0.00 along c). That is summed over the 2 transitions within about 0.03 eV of the lowest.", "Some polarisation reaches 1 per μm at 6.25 eV, and at 6.36 eV all of them do, a spread of 0.11 eV. By axis, it is first reached at 6.25 eV across c and 6.36 eV along c.", "Up to 13 eV, the mean ε₂, smoothed by 0.1 eV, has peaks of 1.7 at 7.5 eV, 5.9 at 9.1 eV and 4.1 at 10.8 eV."]}, "run_times": {"this_property": ["HSE06 single point with band energies (12 atoms, 16 k-points, bands at 3 k-points): 10 s on 16 vCPUs (Intel Xeon).", "r²SCAN+rVV10 single point with independent-particle optics (12 atoms, 49 k-points, 114 bands, k·p interpolation between the k-points): 35 s on 4 vCPUs (Intel Xeon).", "r²SCAN+rVV10 single point with independent-particle optics (12 atoms, 49 k-points, 1 k-point for the optics, 35 empty bands): 32 s on 4 vCPUs (Intel Xeon).", "Together these used 7.1 vCPU-minutes."]}}